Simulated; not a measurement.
{"material": "amorphous Si₆₆La₃₄ oxynitride with 26% N", "nominal_atomic_percent": {"La": 12.98, "N": 16.07, "O": 45.75, "Si": 25.2}, "how_its_cells_were_made": "The learned potential PET-MAD-S 1.6 cooled 6 melts of about 99 atoms (starting temperature 3800 to 4100 K) at 83 to 91 K/ps, with its pressure corrected to DFT's, to 45% of their starting temperature, and then to 300 K in a few ps. VASP, in r²SCAN+rVV10 without spin, then relaxed each glass's atoms and volume at 0 K. Springs kept the hot anions from pairing. So fast a quench leaves more disorder than a real glass has, and the composition may really crystallise or unmix.", "cell": "Number 2 of 6. One cell's values scatter about the glass's.", "atoms_in_the_cell": {"La": 13, "N": 15, "O": 45, "Si": 24}, "structure": {"method": "A learned potential's quench, last relaxed in r²SCAN+rVV10 by our DFT code.", "cubic_cell_side_angstrom": 11.222, "positions_angstrom": {"La": [[1.65, 4.77, 7.29], [0.65, 2.69, 3.75], [8.8, 4.78, 5.66], [2.62, 9.85, 4.87], [0.69, 10.69, 9.07], [8.22, 0.5, 9.19], [10.51, 8.27, 6.68], [5.43, 4.08, 3.87], [4.88, 8.67, 10.22], [5.09, 0.53, 2.45], [1.48, 6.48, 10.94], [8.8, 0.35, 4.35], [8.86, 8.21, 10.14]], "N": [[6.76, 8.52, 8.84], [1.19, 5.76, 2.98], [10.03, 4.4, 3.44], [6.53, 3.72, 6.42], [8.55, 3.51, 1.08], [6.53, 0.98, 5.22], [5.56, 7.7, 6.19], [7.77, 5.96, 1.66], [6.3, 4.42, 11.06], [1.41, 9.32, 7.12], [4.4, 5.19, 5.99], [8.59, 5.67, 10.16], [6.29, 5.79, 8.3], [9.84, 7.17, 3.1], [8.07, 7.19, 6.47]], "O": [[6.22, 6.83, 10.96], [10.44, 5.58, 1.0], [3.45, 0.66, 0.45], [1.91, 4.42, 9.55], [11.09, 8.65, 10.84], [3.72, 5.77, 10.6], [2.6, 8.61, 9.51], [4.97, 10.6, 6.89], [6.04, 2.58, 1.79], [7.75, 3.41, 3.91], [8.52, 1.97, 6.69], [10.92, 9.57, 2.17], [7.19, 9.66, 5.42], [9.71, 1.86, 2.93], [5.85, 9.93, 0.76], [3.86, 2.92, 10.58], [10.7, 1.38, 5.54], [8.09, 8.61, 1.6], [7.17, 1.8, 10.63], [5.1, 5.65, 2.19], [3.21, 7.14, 7.39], [1.96, 1.3, 9.5], [1.14, 10.75, 0.43], [4.4, 0.5, 9.28], [10.38, 1.28, 8.3], [10.53, 3.68, 6.88], [0.84, 6.97, 8.45], [3.05, 7.18, 4.76], [1.45, 1.82, 1.84], [7.47, 11.07, 2.42], [4.88, 10.22, 4.31], [7.18, 7.47, 3.83], [6.32, 1.4, 7.84], [0.87, 8.25, 4.12], [9.89, 9.45, 4.6], [8.32, 10.38, 11.07], [3.89, 1.78, 6.9], [4.26, 4.13, 8.39], [0.66, 6.24, 5.67], [1.86, 8.21, 1.19], [9.78, 9.62, 8.44], [2.72, 10.8, 2.63], [2.12, 3.28, 5.6], [2.14, 0.76, 5.17], [4.07, 2.23, 4.17]], "Si": [[8.87, 5.13, 0.54], [5.88, 10.67, 5.48], [6.97, 2.96, 0.5], [3.11, 2.0, 5.46], [3.36, 1.43, 10.22], [8.19, 7.3, 2.56], [6.89, 2.09, 6.42], [2.1, 0.44, 1.42], [7.04, 8.0, 5.36], [10.76, 5.7, 2.67], [0.68, 9.23, 0.89], [4.81, 0.76, 7.74], [10.64, 8.63, 3.45], [5.38, 4.65, 7.28], [2.03, 8.07, 8.07], [10.2, 2.07, 6.9], [6.14, 5.71, 1.01], [8.94, 3.28, 2.75], [3.52, 4.35, 9.86], [6.69, 7.36, 7.63], [1.5, 6.69, 4.33], [7.42, 10.07, 1.17], [6.9, 5.57, 9.91], [4.11, 6.81, 6.02]]}}, "density": {"method": "The volume that VASP's r²SCAN+rVV10 gave after the learned potential's quench.", "known_error": "It was 4% from the measured density (root mean square) in 45 oxide glasses and dense films.", "g_per_cm3": 4.01}, "thermal_conductivity": {"method": "Calculated by the harmonic theory of Allen and Feldman, in r²SCAN+rVV10 without spin, by our plane-wave PAW DFT code. That relaxed the cell's atoms again at its volume, to 0.003 eV/Å, and found its force constants by perturbation theory, at 500 eV and Γ. They were interpolated to 4×4×4 wavevectors, with the long-ranged forces of the Born charges. A mode's diffusivity sums its couplings to the others by the heat flux, and we gave that sum's delta function a Gaussian's standard deviation of 1.4 meV, which is four spacings of the lower half of the modes. The modes have Bose–Einstein statistics, and the structure is frozen at every temperature. Anharmonicity, the long free paths of sound waves, any electrons' heat and a film's interfaces are left out.", "known_error": "It usually reads low, and it failed its check on films. For about 55 bulk oxide glasses at room temperature, it gave a median 0.8 of the measured value, and 0.65 to 1.1 for eight in ten. About a quarter of those were measured as diffusivities, which we multiplied by our own heat capacities. For 19 oxide and nitride films the median was 0.8 too, but that range was 0.5 to 1.6, and it predicted the changes between one laboratory's films no better than assuming none. In–Zn and In–Ga–Zn oxides read 0.45 to 0.75, and no oxide of Hf or Zr could be checked. Other temperatures are nearly unchecked, and the cold values can be much lower still, as Si₃N₄'s was at 100 K.", "at_300_k_w_per_m_k": 0.627, "along_x_y_and_z_at_300_k_w_per_m_k": [0.593, 0.628, 0.661], "by_temperature_w_per_m_k": {"100 K": 0.331, "150 K": 0.442, "200 K": 0.522, "250 K": 0.582, "300 K": 0.627, "400 K": 0.69, "500 K": 0.728, "600 K": 0.753}}, "dielectric_response": {"method": "Perturbation theory in r²SCAN+rVV10 by our DFT code, on a shifted 2×2×2 mesh, with the ions' part from the harmonic modes at Γ. One soft mode can dominate that part in a cell.", "known_error": "These weren't themselves checked against measurements. In 356 oxide cells both constants were a median 2% above those of a method in VASP, whose static constant erred by about 25% against measured oxides. That one was 1.6 to 1.8 times too high for five of nine films with much La or Zr, and only 0.4 to 0.6 of the four highest measured constants, those of Nb₂O₅, SrTa₂O₆, LaLuO₃ and a bismuth borate.", "electronic_dielectric_constant": 3.29, "static_dielectric_constant": 12.3, "mean_born_charges_e": {"La": 3.94, "N": -2.33, "O": -2.03, "Si": 3.13}}, "run_times": ["r²SCAN+rVV10 relaxation, perturbation theory with a field and Allen–Feldman sums in our DFT code (97 atoms): 646 s on 16 vCPUs (AMD EPYC)."]}